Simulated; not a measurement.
{"property": "adsorption energy", "adsorbate": "EtCOOH", "adsorbate_name": "propionic acid", "adsorbate_formula": "C3H6O2", "surface": "bare Cu₂O(111)", "series": ["Adsorption of the carboxylic acids, RCOOH, on bare Cu₂O(111), changing the group R", "Adsorption of ethyl compounds, EtX, on bare Cu₂O(111), changing the head group X", "Adsorption of EtCOOH on bare oxides, changing the oxide"], "definition": "The energy of the slab with one adsorbate, less those of the relaxed clean slab and the free adsorbate, so that a negative one means binding. It has no zero-point, thermal or spin–orbit term.", "method": "Plane-wave PAW DFT, with a dipole correction and Gaussian smearing of 0.01 eV, extrapolated to none. r²SCAN+rVV10 relaxed the slabs at a cutoff of 570 eV with the Γ point. rev-vdW-DF2, RPBE-D3, HSE06-D3 and ωB97M-V are self-consistent single points on those structures, at 510 eV (570 for ωB97M-V). D3 is the dftd3 library's, with zero damping for RPBE and Becke–Johnson damping for HSE06. The free adsorbate is in a box, at Γ, relaxed from a conformer that the learned potential OrbMol chose. The DFT code's cutoffs are the middle of a smooth edge, and its single points have its search for lower electronic states. The slab's runs have no spin, and that with the adsorbate was tested for a magnetic state.", "slab": "The slab was cut from the bulk crystal, with 4 trilayers, of which the lowest 2 are held. Its back is bare and relaxed. Its cell has 32 O and 64 Cu, and one adsorbate on one side, which is 0.81 per nm².", "search": "The learned potential PET-MAD with D3 and another learned potential proposed poses from 240 starts and 48 further moves. DFT took a few steps in 10 trials, and went on to relax 4. The search was for the whole molecule, and didn't look for its reactions, whose products may lie much lower. Starts were put in contact, so a barrier may lie between the gas and a structure here.", "known_errors": "Against 25 measured energies of small molecules on bare MgO, TiO₂ and ZnO, r²SCAN+rVV10 passed our check. It missed them by 0.12 eV on average (20% of their mean), always binding too strongly, and changes between like cases by 0.08 eV (23%). The other methods' errors in the energies were 9% in rev-vdW-DF2, 17% in RPBE-D3, 24% in HSE06-D3 and 19% in ωB97M-V. In 76 adsorptions of molecules on silicon and, less often, its oxide and nitride, mostly weak ones, the mean differences from our values corrected to CCSD(T) were 8% (0.05 eV) for r²SCAN+rVV10, 10% for rev-vdW-DF2, 12% for ωB97M-V, 15% for RPBE-D3 and 17% for HSE06-D3. In 70 random cases, two searches that were at least as thorough as this one differed by over 0.05 eV in five (by up to 1.2 eV, or about 50%), and in a sixth only one of them found a minimum with the molecule whole. So a lower structure is missed in a few per cent or more. In 25 cases, 1.3 to 2 times the area moved the energy by 0.02 eV on average (1%), and 0.19 at most. In 27 cases on nine crystalline faces, a slab half as thick again moved it by 0.01 eV on average (1%) and 0.08 at most, but on rutile TiO₂(110) the thickness moved it by up to 0.3 eV (12%).", "notes": ["This is the stoichiometric face, whose singly bonded Cu have sunk sideways, 1.6 Å from their sites, and move easily. A face without them may be more stable, and wasn't tried.", "Relaxed again without the adsorbate, the slab ended 0.12 eV below its first form in r²SCAN+rVV10, and the energies count from that lower one. The search was then made again on the lowered slab, and its counts are of that second one."], "adsorption_energy_eV": {"r²SCAN+rVV10": -1.65, "rev-vdW-DF2": -1.47, "RPBE-D3": -1.4, "HSE06-D3": -1.75, "ωB97M-V": -1.78}, "agreement": "The 5 functionals agree on the sign. They span 0.38 eV, or 23% of r²SCAN+rVV10's value.", "log10_of_the_desorption_rate_per_s": {"about": "Only an estimate, which takes the binding energy for the barrier. Its prefactor of 1e16 per second is assumed, and could be off by two or three powers of ten. Each 0.1 eV of error in the energy is about another, and r²SCAN+rVV10 mostly binds too strongly, so the true rate is probably higher, and may lie outside the range. A reaction may come first.", "150 °C": {"r²SCAN+rVV10": -4, "range_over_the_functionals": [-5, -1]}, "300 °C": {"r²SCAN+rVV10": 1, "range_over_the_functionals": [0, 4]}}, "in_r²SCAN+rVV10": {"geometry": {"about": "A bond here is a distance within 0.4 Å of the sum of two covalent radii, or 0.3 Å with H.", "binding": "1 of its O is bonded to 1 Cu of the surface. It donates 1 hydrogen bond.", "bonds_to_the_surface": {"adsorbate O (which had bonds to 1 C) to surface Cu (which had bonds to 1 O)": {"ang": [1.85], "bond_index_ICOBI": [0.29]}}, "hydrogen_bonds_ang": [{"adsorbate O–H···O": 1.47}], "height_of_its_lowest_O_over_the_outermost_O_ang": 1.24, "its_most_changed_bonds_free_and_adsorbed_ang": {"O–H": [[0.968, 1.044]], "C–O": [[1.356, 1.294], [1.204, 1.245]]}, "largest_move_in_the_slab_but_for_H_ang": {"Cu": 0.96}, "shortest_distance_to_its_periodic_images_ang": 7.65}, "parts_of_the_energy_eV": {"straining_the_slab": 0.44, "straining_the_adsorbate": 0.32, "joining_the_two_in_those_shapes": -2.41}, "rVV10's_term_within_the_whole_eV": -0.27, "bader_charges_e": {"net_on_the_adsorbate's_atoms": 0.02, "at_its_closest_bonds_before_and_after": {"adsorbate O (which had bonds to 1 C)": [-1.23, -1.25], "surface Cu (which had bonds to 1 O)": [0.33, 0.61]}}, "dipole_of_the_free_adsorbate_debye": 1.65, "shift_of_the_vacuum_level_on_adsorption_eV": -0.65, "structure": {"about": "In Å, from the slab's nearest atom, with z along the outward normal.", "cell_ang": [[11.965, 0.0, 0.0], [-5.982, 10.362, 0.0], [0.0, 0.0, 30.0]], "adsorbate": ["C -4.60 0.79 3.36", "C -3.14 0.40 3.49", "C -2.38 0.51 2.20", "O -2.91 1.06 1.22", "O -1.19 0.00 2.22", "H -5.11 0.66 4.32", "H -4.70 1.83 3.06", "H -5.10 0.18 2.61", "H -2.61 1.01 4.22", "H -3.02 -0.63 3.84", "H -0.68 0.05 1.31"], "nearest_atoms_of_the_slab": ["O 0.00 0.00 0.00", "Cu -2.67 1.15 -0.61", "Cu -1.15 -1.18 -0.84", "Cu 0.08 1.71 -0.62", "O -5.60 -0.79 -0.12", "Cu 1.54 -0.74 -0.65", "Cu -5.52 0.90 -0.75", "Cu -4.11 -1.58 -0.76", "O -2.53 1.37 -2.42", "Cu -4.24 3.94 -0.64", "O -5.56 2.72 -1.04", "O -2.49 -2.44 -1.05"]}}, "orbital_levels_from_the_vacuum_eV": {"about": "A thin slab's edges differ from a thick crystal's, and may be those of either face. An empty level within 1.2 eV of the vacuum is left out.", "r²SCAN+rVV10": {"free_adsorbate": {"highest_filled": -6.78}, "clean_slab_on_the_mesh": {"highest_filled": -5.03, "lowest_empty": -4.17}, "with_the_adsorbate_on_the_mesh": {"highest_filled": -4.37, "lowest_empty": -3.49, "shares_of_those_on_the_adsorbate": [0.0, 0.01]}}, "HSE06": {"free_adsorbate": {"highest_filled": -7.75}, "clean_slab_on_the_mesh": {"highest_filled": -5.62, "lowest_empty": -3.61}, "with_the_adsorbate_on_the_mesh": {"highest_filled": -4.99, "lowest_empty": -2.98, "shares_of_those_on_the_adsorbate": [0.0, 0.01]}}}, "runs_below": "They are those on the slab with its adsorbate, and any that ran out of memory. The references' had like inputs, and are left out with their warnings. The first steps were stopped after six on purpose, which the DFT code can call a failure.", "run_times": ["relaxations with a learned potential, and not DFT, 2 runs (107 atoms): 48 to 54 s each on one shared H100.", "search for poses with the learned potential PET-MAD-S 1.6.0 and D3, 2 runs (107 atoms): 1,554 to 1,598 s each on 16 vCPUs (AMD EPYC).", "r²SCAN+rVV10 first steps from several poses in the DFT code, 6 runs (107 atoms): 204 to 499 s each on 8 vCPUs (AMD EPYC).", "r²SCAN+rVV10 relaxation, 8 runs (107 atoms): 70 to 849 s each on 8 vCPUs (AMD EPYC, Intel Xeon).", "run in the DFT code that needed more memory, 3 runs: 305 to 765 s each on 8 vCPUs (AMD EPYC, Intel Xeon).", "r²SCAN+rVV10 single point, 2 runs (107 atoms): 186 to 376 s each on 16 vCPUs (AMD EPYC, Intel Xeon).", "r²SCAN+rVV10 single point, 2 runs (107 atoms): 293 to 322 s each on 8 vCPUs (AMD EPYC).", "rev-vdW-DF2 and RPBE single points (107 atoms): 86 s on 8 vCPUs (Intel Xeon).", "HSE06 single point (107 atoms): 591 s on 8 vCPUs (AMD EPYC).", "ωB97M-V single point (107 atoms): 1,128 s on 16 vCPUs (AMD EPYC)."]}